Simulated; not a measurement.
{"film": "amorphous In–Ga–Zn oxide (In:Ga:Zn = 1:3:6)", "defect": "one added H", "method": "Plane-wave PAW DFT in VASP 6.6.1, with the potentials In_d, Ga_d_GW, Zn, O and H, at 450 eV, in a periodic amorphous cell of about 72 metal atoms, made self-consistent at the one k-point (¼, ¼, ¼). Each run begins with a rough one in PBEsol, which in a charged cell gives a BRMIX warning, as it starts from neutral atoms. Every run is a single point at a structure that r²SCAN relaxed in our DFT code, in a cell that a learned potential had quenched. A defect's structure is a minimum from a search about one site. It needn't be the lowest there, nor its charge the stable one. The cell has one defect for about 100 O, and a uniform background cancels any charge. Its O are matched to the perfect film's by the least movement, which also names any vacant site, and a distance from the defect is from the nearest of that site and its H. r²SCAN and LAK are meta-GGAs, and HSE06 is a screened hybrid. A shift is a core electron's binding energy, as XPS sees it, less its element's mean in the perfect cell. An initial-state shift has no hole, and is that of the depth of r²SCAN's 1s level, for the metals too. A shift with the hole comes from the cost in total energy of taking an electron from one atom's O 1s, In 3d, Ga 2p or Zn 2p shell and out of the cell, while the valence electrons relax, without spin, and the atoms and the other core electrons are held. That cost less the 1s level's depth is set against its mean over eight O, or two atoms of that metal, drawn at random from the perfect cell, and the difference is added to the initial-state shift. A defect's cell is aligned with the perfect one on the levels of the half of the atoms that lie furthest from the defect. The atoms described are any hydroxyl's O, the nearest metal to any H on metal and, where electrons are trapped, the nearby metal or pair of metals whose spheres gain most s electrons in r²SCAN. Beside an H, those must also match the metals that hold the electrons in our DFT code. If that leaves no O or no metal, the most changed one is added, which is that within 4 Å whose 1s level the defect moves most, up or down. In, Ga and Zn count as bonded to O within 2.65, 2.35 and 2.5 Å, and to H within 2.45, 2.2 and 2.25, and H to O within 1.3.", "film's_making": "The film is modelled by 8 cubic, periodic and stoichiometric cells of 154 atoms, with no surface and no hydrogen of their own. A learned potential cooled each from a melt, at 10 K/ps from 1,900 to 700 K, at no pressure. r²SCAN relaxed the cells to zero pressure, though a cube keeps a shear stress of about 1 GPa, and aged them: it put a vacancy (neutral, and +2) or a proton at each O, or a hydride beside each metal atom, relaxed, undid that and relaxed again, and kept any form that was over 0.04 eV lower with no O–O or metal–metal bond. A wider search can still find lower ones. A sputtered or ALD film isn't made so, and its structure may differ.", "known_errors": "An initial-state shift can have the wrong sign beside a defect: in our first 450 or so defects, r²SCAN's hole added 0.4 to 1.0 eV at a hydroxyl, and took 0.3 to 1.0 eV from a metal with trapped electrons, 0.2 ± 0.1 from a hydride's metal and 0.1 ± 0.2 from an O beside a vacancy. Beside a charged defect that was alone, with no free carriers, the shifts would be roughly 0.2 eV higher for each positive charge and lower for each negative one, which can be 100% of them, and that isn't added. The few drawn atoms leave the zero of the shifts with a hole unsure by about 0.04 eV, or 8% of a shift of 0.5 eV. In five defects' cells, a cutoff of 600 eV or four k-points moved r²SCAN's shifts by at most 0.01 eV, or 2% of their mean size. Between gases, such shifts were within about 5% of those of PySCF with all electrons, though each metal had only two or three gases. No larger cell was tried, and no second code has repeated a film.", "lab_check": "Against hydroxyls' measured O 1s shifts in eight crystalline hydroxides and oxyhydroxides, r²SCAN's were 14% (0.16 eV) off on average, mostly too small, which passes our bar of 25%. LAK's and HSE06's were 12% off. In amorphous InGaZnO₄, ZnGa₂O₄ and ZnAl₂O₄, seven separations of O 1s from a metal's line, less the same in that metal's own oxide, were 92% (0.23 eV) off in r²SCAN, which misses that bar, though the sources themselves scatter by 0.1 to 0.3 eV. The shifts of metal–metal bonds in GaSe and InSe had the right sign and were 33% too small, but are too few for a test. No shift at a vacancy or a hydride was checked.", "series": "XPS shifts: added H atoms in amorphous In–Ga–Zn oxide (In:Ga:Zn = 1:3:6)", "cell": {"name": "cell 5, site 132", "atoms_with_no_defect": "In7 Ga21 Zn42 O84", "side_Å": 12.36, "film's_density_g/cm³": 5.44}, "charge": "+1", "hydrogen_is": "a hydroxyl", "atoms_within_4_Å_of_the_defect_or_described_below,_by_their_numbers_in_this_cell,_xyz_in_Å": "H 154: 0.00 0.00 0.00; O 94: 0.78 -0.50 0.43; O 81: -1.18 0.77 -0.52; Ga 22: 0.40 -2.32 0.21; Ga 19: -0.21 1.90 -1.65; Zn 65: -1.70 1.44 1.32; Zn 69: 2.71 0.14 0.21; O 135: -0.19 1.10 2.57; Ga 14: 0.22 -0.72 2.77; O 138: -0.75 -2.07 1.88; O 70: 0.31 0.67 -2.93; O 124: 1.63 -2.32 -1.45; Zn 53: 1.73 -0.74 -2.58; O 129: 2.83 0.68 -1.66; Zn 38: 1.47 2.15 2.23; In 6: -2.89 0.35 -1.87; O 115: 2.01 -1.10 2.78; O 136: 2.86 2.04 0.84; O 132: -3.42 -1.14 -0.34; Zn 48: -2.33 -2.54 -1.21; O 116: -1.74 -1.66 -2.80; O 88: -1.47 3.29 0.82; O 117: -0.64 -3.58 -0.73; O 141: 0.86 3.37 -1.31; O 148: 1.52 -3.46 1.11; Zn 66: 2.64 2.65 -1.35; Zn 63: -3.49 -1.09 1.59", "atoms": [{"line": "O 1s of atom 94", "is": "a hydroxyl's O", "neighbours_(and_how_many_O_each_metal_has)": "Ga at 1.87 Å (5 O), Zn at 2.05 Å (4 O); H at 1.022 Å", "from_the_defect_Å": 1.02, "in_the_perfect_film": "Ga at 1.85 Å (5 O), Zn at 1.93 Å (4 O), Ga at 1.96 Å (5 O)", "moved_from_there_Å": 0.33, "initial-state_shift_in_r²SCAN_eV": 0.69, "of_which_the_change_from_the_perfect_film_eV": 1.23, "shift_with_the_hole_eV": {"r²SCAN": 1.22, "LAK": 1.33, "HSE06": 1.24}}, {"line": "Ga 2p of atom 14", "is": "the most changed metal within 4 Å", "neighbours": "O at 1.82, 1.88, 1.89 and 1.89 Å; nearest metal Ga at 3.02 Å", "from_the_defect_Å": 2.87, "in_the_perfect_film": "O at 1.89, 1.91, 1.93, 1.96 and 1.97 Å; nearest metal Ga at 2.86 Å", "moved_from_there_Å": 0.37, "initial-state_shift_in_r²SCAN_eV": 0.2, "of_which_the_change_from_the_perfect_film_eV": 0.54, "shift_with_the_hole_eV": {"r²SCAN": 0.22, "LAK": 0.25, "HSE06": 0.22}}], "other_atoms_within_4_Å": {"columns": "the atom (and its neighbours), its distance from the defect in Å, its initial-state shift in r²SCAN, and the change in that from the perfect film, in eV", "rows": ["O 81 (InGaZn) 1.51 0.17 0.50", "Ga 22 (5 O) 2.37 0.40 0.48", "Ga 19 (4 O) 2.52 0.07 0.16", "Zn 65 (4 O) 2.59 0.04 0.31", "Zn 69 (4 O) 2.72 0.16 0.17", "O 135 (InGaZn2) 2.80 0.45 0.65", "O 138 (Ga3) 2.90 0.70 0.47", "O 70 (GaZn3) 3.02 0.03 0.09", "O 124 (Ga2Zn2, was Ga2Zn) 3.19 0.14 0.02", "Zn 53 (4 O) 3.19 -0.05 0.18", "O 129 (Zn4) 3.35 -0.19 0.02", "Zn 38 (4 O) 3.43 0.37 0.24", "In 6 (6 O) 3.46 0.43 0.26", "O 115 (Ga2Zn) 3.60 0.01 0.20", "O 136 (InZn4) 3.61 0.46 0.06", "O 132 (InGaZn2) 3.62 0.31 0.10", "Zn 48 (4 O) 3.65 0.19 0.03", "O 116 (InGaZn2) 3.69 -0.18 -0.03", "O 88 (Ga2Zn) 3.70 0.11 0.23", "O 117 (Ga2Zn2) 3.71 0.62 0.13", "O 141 (GaZn2) 3.72 0.15 0.11", "O 148 (Ga2Zn) 3.94 0.24 0.39", "Zn 66 (4 O) 3.98 0.05 0.16", "Zn 63 (4 O) 3.99 0.12 0.17"]}, "initial-state_shifts_in_r²SCAN_of_the_cell's_83_O_other_than_a_hydroxyl's": {"mean_change_from_the_perfect_film_of_the_14_within_4_Å_eV": 0.21, "greatest_eV": {"here": 1.11, "at_the_same_sites_in_the_perfect_film": 1.12}, "number_over_+0.8_eV": {"here": 1, "at_the_same_sites_in_the_perfect_film": 2}}, "rough_addition_to_the_shifts_beside_the_defect_if_it_were_alone,_with_no_background_or_free_carriers,_as_a_point_charge_in_the_film's_calculated_static_permittivity_eV": 0.23, "mean_seconds_for_one_hole_on_16_vCPUs,_with_the_last_two_starting_from_r²SCAN's_orbitals": {"the start in PBEsol": 210, "r²SCAN": 296, "LAK": 396, "HSE06": 2515}, "run_times": ["r²SCAN ground state, with core levels and field gradients, in VASP, 2 runs (154 to 155 atoms): 415 to 549 s each on 16 vCPUs (AMD EPYC).", "single points with a core hole in r²SCAN, then LAK, then HSE06, in VASP, 2 runs (155 atoms): 2,913 to 3,926 s each on 16 vCPUs (AMD EPYC).", "LAK ground state, with core levels and field gradients, in VASP (155 atoms): 1,007 s on 16 vCPUs (AMD EPYC).", "HSE06 ground state, with core levels and field gradients, in VASP (155 atoms): 2,672 s on 16 vCPUs (AMD EPYC)."]}